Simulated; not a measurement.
{"formula": "LiAlH4", "space_group": "I4_1/a", "property": "spin–orbit splittings at the band edges", "method": {"name": "r²SCAN with spin–orbit coupling", "program": "dft", "known_error": "In our tests on 11 semiconductors with no atom heavier than tellurium, r²SCAN's split-off energies were typically 5% under the measured ones (in Carrier and Wei, arXiv:cond-mat/0403409), while its gaps are usually too narrow, and its spin splittings have had only one test against measurement (Sakano et al., arXiv:1205.3005)."}, "notes": ["The bands, and so the gap, were made self-consistent with spin–orbit coupling, with no atom moved.", "The crystal has an inversion, which with time reversal keeps every level twofold, so no band's spins are split.", "Coordinates of k are in the reciprocal axes of the conventional cell.", "The remaining notes are on the crystal's structure and ground state.", "The gap in r²SCAN+rVV10 is typically 20 to 30% too narrow, by our tests."], "structure": {"origin_choice": 2, "cell": {"a": 4.545, "c": 10.203}, "sites": [["Li", "4a", 0, 0.25, 0.125], ["Al", "4b", 0, 0.25, 0.625], ["H", "16f", 0.1745, 0.0036, 0.292]], "relaxed_in": "r²SCAN+rVV10", "starting_structure": "a calculated one from the Materials Project"}, "values": {"r²SCAN_gap_without_the_coupling_eV": 4.52, "r²SCAN_gap_with_the_coupling_eV": 4.52, "valence_top_at": "Γ", "conduction_bottom_at": "near k = (0, 0, 0.25)", "valence_spin_splitting_meV": 0, "valence_spin_splitting_coefficient_α_eV_Å": 0, "conduction_spin_splitting_meV": 0, "conduction_spin_splitting_coefficient_α_eV_Å": 0}, "ground_state": {"method": "r²SCAN+rVV10", "program": "dft", "energy_above_hull_meV_per_atom": 35, "magnetic_order": "none"}, "notes_on_the_results": {"notes": ["Without the coupling, neither edge is a threefold level that lies clear of the other bands, so no split-off energy is given.", "The remaining notes are on the crystal's structure and ground state.", "The crystal's relaxation began in space group C2/c with 12 atoms in the primitive cell, and ended within 0.03 Å of the higher symmetry of space group I4_1/a.", "The crystal lies 35 meV per atom above another structure of this formula, one from our own calculations in space group P2_1/c."]}, "run_times": {"this_property": ["r²SCAN single point, 2 runs (12 atoms): 5 s (75 k-points) and 9 s (360 k-points) on 4 vCPUs (AMD EPYC).", "r²SCAN single point with band energies (12 atoms, 75 k-points, bands at 174 k-points): 5 s on 16 vCPUs (AMD EPYC).", "r²SCAN single point with band energies, 2 runs (12 atoms, 75 k-points): 5 s (bands at 23 k-points) and 6 s (bands at 33 k-points) on 4 vCPUs (AMD EPYC).", "r²SCAN+SOC single point with band energies (12 atoms, 75 k-points, with a search for the band edges over many further k-points): 7 s on 16 vCPUs (AMD EPYC).", "Together these used 4.9 vCPU-minutes."]}}